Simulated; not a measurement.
{"formula": "Y3CuTe2", "space_group": "C2/m", "property": "optical response and colour of a metal", "method": {"name": "r²SCAN+rVV10", "program": "dft", "known_error": "In our tests on 21 metals, its reflectance near 633 nm missed the measured one by 4 percentage points in the median, but by 19 to 28 in copper, TiN and AuAl₂, and in an earlier test by 38 in VN."}, "notes": ["The spectrum is that of independent particles, without local fields or spin–orbit coupling. The free electrons' damping isn't calculated, but taken as 0.1 eV. The transitions between bands are smeared by 0.1 eV, and their lifetimes, which would smooth peaks and dips, are left out.", "A reflectance is a flat surface's at normal incidence, and the colour is that of its mirror reflection in daylight. They and ε are means over polarisations. The film is free-standing and has that mean ε, and the sunlight is AM1.5G. The sphere is far smaller than the wavelength, and a value for a range is a mean over photon energy. The dip is the lowest clear local minimum from 390 to 750 nm, and its place is only rough.", "The lowest plasmon is taken as the first energy at which ε₁ rises through zero with an ε₂ under 2, or under 5 if that zero is sharp. The strongest peak of energy loss can lie far higher. Over 8 eV ε₁ often grazes zero, so the plasmon can be many eV wide, and another zero could have counted. Its energy hasn't been tested against measurement."], "structure": {"cell": {"a": 7.252, "b": 12.576, "c": 7.568, "beta": 108.85}, "sites": [["Y", "4i", 0.2806, 0, 0.7779], ["Y", "8j", 0.2461, 0.3231, 0.7719], ["Cu", "4g", 0, 0.3311, 0], ["Te", "2a", 0, 0, 0], ["Te", "2d", 0, 0.5, 0.5], ["Te", "4h", 0, 0.1574, 0.5]], "relaxed_in": "r²SCAN+rVV10", "starting_structure": "a calculated one from the Alexandria database"}, "values": {"unscreened_plasma_energy_of_free_electrons_eV": 2.31, "least_unscreened_plasma_energy_over_polarisations_eV": 1.79, "polarisation_of_plasmon_and_onset": "in the direction in which the crystal conducts best", "lowest_plasmon_eV": 14.63, "interband_onset_eV": null, "reflectance_percent": {"450 nm": 32, "550 nm": 25, "633 nm": 27, "650 nm": 27}, "permittivity_at_633_nm": {"ε1": 2.5, "ε2": 5.6}, "dip_in_reflectance": {"wavelength_nm": 560, "reflectance_percent": 25}, "interband_ε2": {"0.5 eV": 53, "0.75 eV": 31, "1 eV": 22, "1.25 eV": 13, "1.5 eV": 7.9, "2 eV": 5.6, "3 eV": 8.4, "5 eV": 9.1}, "colour_CIELAB": {"L*": 58, "a*": 4, "b*": -8, "C*": 9}, "sunlight_absorbed_by_an_opaque_piece_percent": 56, "daylight_through_a_10_nm_film_percent": 57, "width_of_hyperbolic_range_eV": 0.0, "absorption_of_a_small_sphere_in_water_um2_per_um3": {"400 to 700 nm": 16, "700 to 1350 nm": 14}, "mean_interband_ε2_from_800_to_2500_nm": 23}, "ground_state": {"method": "r²SCAN+rVV10", "program": "dft", "energy_above_hull_meV_per_atom": 71, "magnetic_order": "none"}, "notes_on_the_results": {"notes": ["The free electrons' plasma energy is 2.31 eV (2.6 nearly perpendicular to the bc plane, 2.5 along b and 1.8 at 8° from c). The plasmon is given for light polarised in the direction in which the crystal conducts best. That polarisation's ε₁ first rises through zero at 1.76 eV, but with an ε₂ of 4.9 that is too damped to count as a plasmon. With such a loss a zero counts only if its width is under a fifth of its energy, and this one's width is 0.76 eV. The lowest zero that is sharp, or has little loss, is the plasmon at 14.63 eV.", "Up to 8 eV, the mean ε₂ of the transitions between bands has local peaks of 9.0 at 3.4 eV and 9.1 at 5.0 eV. For light polarised in the direction in which the crystal conducts best, the ε₂ of the transitions between bands is already over 1 at 0.3 eV, the lowest energy that is looked at, so no onset is given. A clear window, in which it stays under 1 just above the plasmon, is looked for only where the plasmon lies under 5 eV.", "At 633 nm, depending on the polarisation, the reflectance runs from 25 to 29%, a contrast of 4 points.", "Between 0.5 and 5 eV, a small sphere of it in water absorbs with its most prominent peak at 1.64 eV, where its cross-section for each volume is 26 μm² per μm³ and ε is −1.7 + 5.3i for the polarisation that absorbs most. By 5 eV that cross-section has risen further, to 42. The sphere's plasmon needs ε₁ near −3.5 and a small ε₂.", "From 5.33 eV to 6.00 eV, ε₁ is negative for one polarisation and positive for another, and that is the widest of several such stretches. But to count as hyperbolic it has to be larger in size than ε₂ in both, and no such range is 0.05 eV wide. Within that stretch it comes nearest at 5.64 eV, where ε is −0.71 + 7.6i along b and 0.85 + 8.7i along c."]}, "run_times": {"this_property": ["r²SCAN+rVV10 single point with independent-particle optics (12 atoms, 192 k-points, 205 bands, k·p interpolation between the k-points): 58 s on 16 vCPUs (AMD EPYC)."]}}